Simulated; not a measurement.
{"formula": "YbS2Cl2", "space_group": "P-1", "property": "relaxed structure and formation energy", "method": {"name": "r²SCAN+rVV10", "program": "dft", "known_error": "On layered crystals in our tests, it missed measured formation enthalpies by 0.08 eV per atom and volumes by 1.9% on average. Its competing phases and elements may have used any of our builds. Put on one zero, their energies agreed within 0.13 meV per atom in nine of ten, but about one magnetic run in fifty ended in another state."}, "notes": ["The values with spin–orbit coupling rest on a further run, with no atom moved and the spins started along c. All the others leave it out.", "The hull is built from a list of measured and predicted phases of these elements, in the same method. Most of those were relaxed by a learned potential and then loosely by DFT, which in a few left the potential's cell as it was.", "The states at the Fermi level are averaged over about 0.1 eV.", "A label such as S1 counts that element's sites, in the structure's order.", "The formation energy is relative to fcc Yb, orthorhombic S₈ and Cl₂ molecules.", "Our list of phases has no other structure of this formula, so none was compared.", "r²SCAN binds trivalent Yb too weakly, by about 0.6 eV for each Yb atom beyond its usual error, and divalent YbCl₂ by 0.4, in our tests against measurement. It also puts Yb's filled 4f levels too high, which narrows the gap of a compound of divalent Yb or closes it.", "r²SCAN+rVV10 can give a metal moments that are too large, or that the real one lacks, and can choose the wrong order."], "caution": "Some of these results are doubtful; see the notes after them.", "structure": {"cell": {"a": 4.308, "b": 6.748, "c": 8.44, "alpha": 88.92, "beta": 83.95, "gamma": 90.03}, "sites": [["Yb", "2i", 0.2264, 0.2495, 0.1027], ["S", "2i", 0.1936, 0.7934, 0.4396], ["S", "2i", 0.208, 0.1967, 0.4369], ["Cl", "2i", 0.281, -0.0017, 0.8483], ["Cl", "2i", 0.2826, 0.5025, 0.8406]], "relaxed_in": "r²SCAN+rVV10", "before_relaxation": {"source": "a calculated one from the Alexandria database", "space_group": "P-1", "cell": {"a": 4.043, "b": 7.004, "c": 10.07, "alpha": 85.67, "beta": 84.76, "gamma": 89.85}, "sites": [["Yb", "2i", 0.234, 0.2437, 0.0695], ["S", "2i", 0.1868, 0.792, 0.4781], ["S", "2i", 0.2066, 0.1712, 0.4074], ["Cl", "2i", 0.281, 0.011, 0.8586], ["Cl", "2i", 0.2828, 0.5193, 0.8577]]}}, "values": {"formation_energy_eV_per_atom": -1.593, "energy_above_hull_meV_per_atom": 90, "cohesive_energy_eV_per_atom": 3.8, "band_gap_eV": 0.0, "states_at_fermi_level_per_eV_per_atom": 0.99, "unenhanced_sommerfeld_coefficient_mJ_per_K2_per_mol_of_atoms": 2.33, "density_g_per_cm3": 4.19, "volume_Å3_per_atom": 24.39, "magnetic_order": "ferromagnetic", "kind_of_order_is_decided_in_this_method": false, "net_moment_μB_per_formula_unit": 0.33, "formation_energy_with_spin_orbit_eV_per_atom": -1.595, "band_gap_with_spin_orbit_eV": 0.0, "dimensions_of_bonding": 2, "is_polar": false, "nearest_neighbours_Å": {"S–S": 1.93, "Yb–Cl": 2.74}, "neighbours": {"Yb": "6 Cl at 2.74 to 2.78 Å and 1 S at 2.83 Å", "S1": "1 S at 1.93 Å", "S2": "1 S at 1.93 Å and 1 Yb at 2.83 Å", "Cl1": "3 Yb (1 at 2.74, 1 at 2.75 and 1 at 2.76 Å)", "Cl2": "3 Yb (1 at 2.76, 1 at 2.77 and 1 at 2.78 Å)"}, "lowest_mixture_of_other_formulas": [{"formula": "Yb6Cl13", "space_group": "C2/c", "share_of_atoms": 0.585, "formation_energy_eV_per_atom": -2.74, "structure_is_from": "the Materials Project"}, {"formula": "S", "share_of_atoms": 0.38}, {"formula": "Yb3S4", "space_group": "I-43d", "share_of_atoms": 0.036, "formation_energy_eV_per_atom": -2.28, "structure_is_by_analogy": true}], "energy_above_that_mixture_meV_per_atom": 90}, "notes_on_the_results": {"notes": ["DFT reaches this structure both by itself and after a learned potential has taken the relaxation's first steps. No distortion of lower symmetry was looked for, except any that an order of spins or orbitals brings, so the crystal may be unstable against one.", "The crystal's relaxation moved far from the starting structure.", "Through its 1 S and 6 Cl, Yb shares edges with 6 Yb.", "The strongest bonds, judged by their lengths, form layers, and the shortest contact between those is S–S at 2.72 Å.", "The magnetic order is undecided, since the lowest states are too close to rank with confidence.", "Its states at the Fermi level have no value with spin–orbit coupling, since the ground state and the further runs with it and without it don't all have the same net moment, which may or may not be the coupling's doing.", "With an open 4f shell on Yb, the crystal may really have a gap: in our tests r²SCAN left none in NaYbS₂, to which HSE06 gave 2.2 eV.", "Spin–orbit coupling takes its largest spin moment from 0.32 to 0.22 μB."]}, "run_times": {"relaxation_and_ground_state": ["The learned potential PET-MAD, first guess at the structure, which DFT may not use (10 atoms): 14 s on 4 vCPUs (Intel Xeon).", "r²SCAN+rVV10 single point, 31 runs: from 12 s (10 atoms, 36 k-points, spin-polarised) to 40 s (20 atoms, 72 k-points, spin-polarised, light settings) on 16 vCPUs (Intel Xeon), summing to 11 min.", "r²SCAN+rVV10 relaxation, 8 runs (spin-polarised): from 16 s (10 atoms, 64 k-points, 4 steps) to 2.5 min (20 atoms, 192 k-points, 6 steps) on 16 vCPUs (Intel Xeon), summing to 11 min.", "r²SCAN+rVV10 single point with band energies (10 atoms, 384 k-points, bands at 469 k-points, spin-polarised): 59 s on 16 vCPUs (Intel Xeon).", "r²SCAN+rVV10 single point with density of states (10 atoms, 84 k-points, 672-point k-mesh for the density of states, spin-polarised): 21 s on 16 vCPUs (Intel Xeon).", "r²SCAN+rVV10+SOC single point with density of states (10 atoms, 84 k-points, 672-point k-mesh for the density of states): 1.9 min on 16 vCPUs (Intel Xeon).", "Together these used 6.7 vCPU-hours."]}}